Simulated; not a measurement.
{"formula": "RbCr2F12", "space_group": "P1", "property": "orbital make-up of the electronic states", "method": {"name": "r²SCAN+U+rVV10 (U = 1 eV on Cr), with Löwdin's projections of the states", "program": "our DFT code", "known_error": "In our tests on eleven compounds of Cr to Ni, VASP's U, which acts on other orbitals than our DFT code's, gave the d states 1 to 9 points more of the valence edge, in one made the lowest empty state another band's, and moved the d states' centre up by up to 0.4 eV and the anion's p down by up to 0.6 in the five where those were compared, while another choice of orbitals often changes a share by 10 to 60% of itself."}, "notes": ["Our DFT code projects the states on free atoms' orbitals, made orthogonal by Löwdin's method, and our own script averages over energy, so counts and shares are approximate.", "A shell's centre is the mean energy of the middle 80% of its filled states, over all its element's atoms, and its marks are the means around their 10% and 90% points. Its count includes its share of the bonds, so a formally empty shell has one too.", "What a shell has below the lowest energy that is counted, as in the 2s bands of N, O and F, is left out, so its count can be short.", "Energies are from the Fermi level, and states are counted down to −12 eV, or −17 for Rb 4p. A shell may have gaps between its marks, so its centre is a mean and needn't be a level. Weight in a distant band can pull a mark far out, and the centre too.", "The U lowers the filled states of the shell that it acts on and raises the empty ones, so these figures depend on its size.", "Densities of states are of both spins, and are converged to about 5%, except beside narrow peaks and in dips. Those at the Fermi level are averaged over about 0.1 eV, so beside a steep edge they take in its tail.", "The empty d shell of Rb isn't projected on, though those of Ca, Sr and Ba are. So the other atoms' figures take in part of that weight, and can read up to about a fifth higher than they would beside one of those three.", "The rest of the states lies in shells that aren't named, such as most elements' outer s, or in no orbital, as between the atoms. Most metals' empty p shells aren't projected on, so their neighbours' counts and shares take in part of that weight.", "These states are calculated without spin–orbit coupling, which would split Rb 4p.", "The remaining notes are on the crystal's structure and ground state.", "The crystal's structure is within 0.1 Å of space group P-1.", "r²SCAN+U+rVV10 can choose the wrong magnetic order, or give one to a crystal that really has none."], "caution": "The crystal's structure or ground state is in some doubt; see the notes after the results.", "values": {"filled_shells": {"Rb 4p": {"electrons_per_atom": 6.0, "centre_eV": -7.36, "lower_mark_eV": -7.4, "upper_mark_eV": -6.4}, "Cr 3d": {"electrons_per_atom": 3.6, "centre_eV": -5.24, "lower_mark_eV": -5.9, "upper_mark_eV": -2.7}, "F 2p": {"electrons_per_atom": 5.4, "centre_eV": -3.24, "lower_mark_eV": -5.4, "upper_mark_eV": -1.8}}, "states_at_the_fermi_level_per_eV_per_atom": 0.49, "mean_states_per_eV_per_atom_in_ranges_from_the_fermi_level": {"−1.5 to 0 eV": 0.047, "−0.3 to 0 eV": 0.24, "0 to 0.3 eV": 0.21, "0 to 1.5 eV": 0.4}, "shares_at_the_fermi_level_percent": {"Cr 3d": 51, "F 2p": 45, "the rest": 4}, "states_at_the_fermi_level_per_eV_per_atom_of_its_element": {"Cr 3d": 1.88, "F 2p": 0.27}}, "structure": {"cell": {"a": 4.846, "b": 4.826, "c": 8.802, "alpha": 78.54, "beta": 93.55, "gamma": 82.82}, "sites": [["Rb", "1a", 0, 0, 0], ["Cr", "1a", 0.3864, 0.6856, 0.7154], ["Cr", "1a", 0.6101, 0.3168, 0.2831], ["F", "1a", 0.3416, 0.1713, 0.3735], ["F", "1a", 0.1806, 0.0171, 0.681], ["F", "1a", 0.2396, 0.6144, 0.5479], ["F", "1a", 0.469, 0.2444, 1.1055], ["F", "1a", 0.4083, 0.6544, 0.2371], ["F", "1a", 0.5272, 0.7626, 0.8922], ["F", "1a", 0.5885, 0.3506, 0.7655], ["F", "1a", 0.8158, -0.0168, 0.3176], ["F", "1a", 0.7598, 0.3882, 0.4497], ["F", "1a", 0.873, 0.4638, 0.1747], ["F", "1a", 0.6562, 0.8277, 0.6223], ["F", "1a", 1.1216, 0.5387, 0.8239]], "relaxed_in": "r²SCAN+U+rVV10 (U = 1 eV on Cr)", "starting_structure": "a guess, made by putting other elements into another crystal's structure, and relaxing or resizing it with learned potentials"}, "ground_state": {"method": "r²SCAN+U+rVV10", "program": "our DFT code", "energy_above_hull_meV_per_atom": 12, "magnetic_order": "ferromagnetic", "kind_of_order_is_decided_in_this_method": false}, "notes_on_the_results": {"notes": ["Within 1.5 eV of the Fermi level the density of states, per eV and atom and averaged over about 0.1 eV, is highest (1.02) at +1.15 eV. It stays above half of that from +1.02 to +1.28 eV. Unaveraged, it is under 0.002, as in a gap or a very light band, from about −1.63 to −0.18 eV.", "The remaining notes are on the crystal's structure and ground state.", "The crystal's relaxation moved far from the starting structure.", "The magnetic order is undecided, since the lowest states are too close to rank with confidence.", "The electrons with a U may settle in several states, and this is the lowest that a search found in this cell.", "The ground state's Fermi level lies about 0.2 eV above a gap of about 1.5 eV, with 1 electron between them for every 15 atoms, and about 0.1 eV below a gap of about 0.4 eV, with 1 hole between them for every 15 atoms.", "The crystal comes out as a metal with its U, which suits insulators: a U favours moments, and an order of charges or orbitals that would open a gap can be missed."]}, "run_times": {"this_property": ["Our DFT code, r²SCAN+U+rVV10 single point with density of states (15 atoms, 256 k-points, 1,568-point k-mesh for the density of states, spin-polarised): 11 min on 16 vCPUs (Intel Xeon)."]}}